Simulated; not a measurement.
{"formula": "TlHg2InCl4", "space_group": "P1", "property": "effective masses", "method": {"name": "r²SCAN+rVV10 without spin–orbit coupling or phonons, as the bare bands' conductivity masses, averaged over each edge's carriers at 300 K", "program": "The DFT code and BoltzTraP2 26.3.1", "known_error": "In our tests against HSE06 with spin–orbit coupling, r²SCAN's mean masses were 8% off for the electrons of 12 semiconductors and 13% off for the holes of nine, which were mostly too light."}, "notes": ["A carrier's mass is the harmonic mean over directions.", "The distance to the next band is the least at one k-point, among the states within 0.1 eV of the edge.", "Spin–orbit coupling on its heavy atoms can change the masses markedly.", "Coordinates of k are in the reciprocal axes of the conventional cell.", "The remaining notes are on the crystal's structure and ground state.", "Without spin–orbit coupling, the gap in r²SCAN+rVV10 of a halide of Tl or Pb is typically about 10% too narrow."], "caution": "The crystal's structure or ground state is in some doubt; see the notes after the results.", "structure": {"cell": {"a": 5.826, "b": 6.582, "c": 6.97, "alpha": 80.75, "beta": 62.85, "gamma": 86.77}, "sites": [["Tl", "1a", 0, 0, 0], ["Hg", "1a", 0.2279, 0.6839, 0.6491], ["Hg", "1a", 0.7921, 0.8408, 0.5157], ["In", "1a", 0.3658, 0.4283, 0.1439], ["Cl", "1a", 0.3332, 0.207, 0.4576], ["Cl", "1a", 0.4765, 0.7843, 0.0914], ["Cl", "1a", 0.6349, 0.2895, 0.8216], ["Cl", "1a", 0.9334, 0.4401, 0.1862]], "relaxed_in": "r²SCAN+rVV10", "starting_structure": "a calculated one from the Alexandria database"}, "values": {"electron_mass_mₑ": 0.97, "electron_masses_by_direction_mₑ": {"at 7° from the normal to the ab plane": 0.59, "at 3° from a": 0.95, "at 9° from b": 2.8}, "electron_density_of_states_mass_mₑ": 1.5, "effective_density_of_conduction_states_at_300_K_per_cm3": 4.6e+19, "conduction_bottom_at": "zone-boundary point k = (0, 0.5, 0)", "distance_to_the_next_conduction_band_eV": 0.79, "hole_mass_mₑ": 0.57, "hole_masses_by_direction_mₑ": {"at 5° from a": 0.26, "at 24° from the normal to the ab plane": 0.92, "at 16° from the normal to the ac plane": 3.2}, "hole_density_of_states_mass_mₑ": 0.87, "effective_density_of_valence_states_at_300_K_per_cm3": 2e+19, "valence_top_at": "zone-boundary point k = (0, 0, 0.5)", "distance_to_the_next_valence_band_eV": 2.15}, "ground_state": {"method": "r²SCAN+rVV10", "program": "dft", "energy_above_hull_meV_per_atom": 110, "magnetic_order": "none"}, "notes_on_the_results": {"notes": ["The remaining notes are on the crystal's structure and ground state.", "The crystal's relaxation moved far from the starting structure."]}, "run_times": {"this_property": ["r²SCAN+rVV10 single point with band energies, 5 runs (8 atoms, 48 k-points): from 7 s (bands at 264 k-points) to 23 s (bands at 320 k-points) on 16 vCPUs, summing to 66 s.", "BoltzTraP2, band interpolation and Boltzmann transport (8 atoms, 2 bands, 621 irreducible k-points): 8 s on 4 vCPUs (AMD EPYC).", "Together these used 18 vCPU-minutes."]}}